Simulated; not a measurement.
{"formula": "Ag2MgGeO4", "space_group": "I-4", "property": "point defect", "of": {"defect": "interstitial H"}, "method": {"name": "r²SCAN supercell at one k-point, searched from several starting structures in PBEsol, corrected for its size, and set against HSE06's band edges", "program": "VASP 6.6.1, with our DFT code for the band edges and the permittivity, and pydefect 0.10.1 for the correction", "known_error": "Hydrogen's levels were 0.07 eV from measured ones on average in eight semiconductors; formation energies were 0.5 eV off for Schottky and Frenkel pairs, nearly all in halides, and a like calculation of neutral oxygen vacancies was 0.8 eV off."}, "notes": ["Charges from +1 to −1 were calculated, in a supercell of 64 atoms whose images lie 10.1 Å apart. There, at one mean-value k-point, away from Γ, VASP relaxed eleven defect structures with PBEsol, and then, with r²SCAN, the best at each charge that the defect held. A relaxation stops, often at its first step in the second functional, once it is predicted to gain under 4 meV more in the first or 8 meV in the second, and that gain is counted. One that runs out of steps may have up to 50 meV left. The size correction (after Kumagai and Oba) uses a static permittivity of 8.4 to 12.4 by axis.", "Only its likeliest places were calculated, so a lower one may have been missed. Only the nearest neighbours are listed, so longer bonds may be left out.", "The remaining notes are on the crystal's structure and ground state.", "r²SCAN puts Cu's and Ag's filled d levels too high, so such a compound's gap is typically 0.8 to 1.5 eV too narrow, and can close."], "caution": "Some of these results are doubtful; see the notes after them.", "values": {"host_band_gap_eV": 1.98, "stable_charges": [1, 0], "transition_levels": [{"charges": "+1/0", "above_valence_band_eV": 1.93, "below_conduction_band_eV": 0.05, "kind": "shallow donor"}], "formation_energy_with_fermi_level_at_valence_band_top_eV": {"+1": -0.24, "0": 1.69}, "formation_energy_with_fermi_level_in_mid_gap_eV": 0.75, "growth_for_these_energies": {"chemical_potentials_from_elements_at_0_K_eV": {"H": -1.49}, "in_equilibrium_with": ["the phases into which the crystal would decompose, in its place", "solid Ag₄GeO₄ (structure by analogy)", "solid Mg₂GeO₄ from the Materials Project", "solid Ag₅GeO₄ from the Materials Project", "solid MgGeO₃ from the Materials Project", "solid Mg₃Ge₂O₅(OH)₄ from OQMD"]}}, "structure": {"cell": {"a": 5.054, "c": 8.599}, "sites": [["Ag", "2a", 0, 0, 0], ["Ag", "2c", 0, 0.5, 0.25], ["Mg", "2b", 0, 0, 0.5], ["Ge", "2d", 0, 0.5, 0.75], ["O", "8g", 0.1624, 0.2665, 0.6324]], "relaxed_in": "r²SCAN", "starting_structure": "a calculated one from the Alexandria database"}, "ground_state": {"method": "r²SCAN", "program": "our DFT code", "energy_above_hull_meV_per_atom": 42, "magnetic_order": "none"}, "notes_on_the_results": {"notes": ["Aligned by the mean electrostatic potential, HSE06's valence-band top lies 0.87 eV below r²SCAN's, and its conduction-band bottom 0.34 eV above r²SCAN's, whose gap is 0.78 eV with the supercell's settings. Unless it is said below, a deep level stays put while those edges move, so its depth changes by that edge's shift.", "The level (+1/0) is shallow: no deeper state of its electron was found by a search that began in PBEsol, and a hydrogen-like model with a calculated band mass of 0.31 free-electron masses binds it by roughly 0.047 eV.", "At a charge of +1, it has 1 O at 0.99 Å.", "By these energies the crystal can't form from O₂ at 1000 K and 1 bar (−1.10 eV for O), so, of the growths that its competing phases allow, the one that needs the least of that gas is taken, whether or not it is the best. These energies put the crystal 42 meV per atom above its competing phases of other formulas, so it is taken as level with them, which narrows the chemical potentials' range or fixes them. From H₂ gas at 1000 K and 1 bar, whatever else that would form, H⁺ costs −1.02 eV with the Fermi level at the valence-band top.", "With the Fermi level at the valence-band top, the formation energy is 4.60 eV at a charge of −1. By these runs that charge is never stable, and in a larger cell the defect may not keep it.", "Steam and hydrogen's other gaseous compounds are counted only as solids at 0 K, so in a crystal that hydrogen reduces easily the true formation energy is higher. With the Fermi level less than 0.24 eV above the valence-band top its energy is below zero, so it would form until it had pushed the Fermi level back."]}, "run_times": {"this_property": ["Our DFT code, r²SCAN single point (8 atoms, 75 k-points): 3 s on 4 vCPUs (AMD EPYC 9R05).", "Our DFT code, HSE06 single point with band energies (8 atoms, 128 k-points, bands at 1 k-point): 35 s on 16 vCPUs (Intel Xeon).", "Our DFT code, r²SCAN single point with band energies (8 atoms, 6×6×6 k-mesh, bands at 4 k-points): 6 s on 4 vCPUs (Intel Xeon 6975P-C).", "Our DFT code, r²SCAN DFPT Γ-point phonons, permittivity and Born charges with their ground state (8 atoms, 6×6×6 k-mesh, further k-points of its own for the field's response): 1.9 min on 4 vCPUs (AMD EPYC 9R45).", "pydefect, finite-size charge corrections, 11 runs: 2 to 3 s each on 4 vCPUs, summing to 23 s.", "Its runs, timed or not, include those on the perfect crystal, and any on an element, but not those behind its hull of competing phases."]}}